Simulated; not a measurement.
{"material": "amorphous Si₅₁B₃₉P₁₀ oxide", "nominal_atomic_percent": {"B": 13.66, "O": 64.97, "P": 3.5, "Si": 17.86}, "how_its_cells_were_made": "The learned potential PET-MAD-S 1.6 cooled 6 melts of about 100 atoms (starting temperature 4000 to 4500 K) at 110 to 120 K/ps, with its pressure corrected to DFT's, to 45% of their starting temperature, and then to 300 K in a few ps. VASP, in r²SCAN+rVV10 without spin, then relaxed each glass's atoms and volume at 0 K. Springs kept the hot anions from pairing. So fast a quench leaves more disorder than a real glass has, and the composition may really crystallise or unmix.", "caution": "Some of these results are doubtful; see the notes after them.", "cells": 6, "density": {"method": "The volume that VASP's r²SCAN+rVV10 gave after the learned potential's quench.", "known_error": "It was 4% from the measured density (root mean square) in 45 oxide glasses and dense films.", "g_per_cm3": 2.13}, "thermal_conductivity": {"method": "Calculated by the harmonic theory of Allen and Feldman, in r²SCAN+rVV10 without spin, by our plane-wave PAW DFT code. That relaxed each cell's atoms again at its volume, to 0.003 eV/Å, and found its force constants by perturbation theory, at 500 eV and Γ. They were interpolated to 4×4×4 wavevectors, with the long-ranged forces of the Born charges. A mode's diffusivity sums its couplings to the others by the heat flux, and we gave that sum's delta function a Gaussian's standard deviation of 1.7 meV, which is four spacings of the lower half of the modes. The modes have Bose–Einstein statistics, and the structure is frozen at every temperature. Anharmonicity, the long free paths of sound waves, any electrons' heat and a film's interfaces are left out.", "known_error": "It usually reads low, and it failed its check on films. For about 55 bulk oxide glasses at room temperature, it gave a median 0.8 of the measured value, and 0.65 to 1.1 for eight in ten. About a quarter of those were measured as diffusivities, which we multiplied by our own heat capacities. For 19 oxide and nitride films the median was 0.8 too, but that range was 0.5 to 1.6, and it predicted the changes between one laboratory's films no better than assuming none. In–Zn and In–Ga–Zn oxides read 0.45 to 0.75, and no oxide of Hf or Zr could be checked. Other temperatures are nearly unchecked, and the cold values can be much lower still, as Si₃N₄'s was at 100 K.", "numerical_tests": "In tests on three to fourteen oxide cells each, other k-points, a higher cutoff or HSE06 moved the value at 300 K by under 2%. Twice the atoms moved Al₂O₃'s by 2%, and SiO₂'s by −1 ± 8%. VASP's force constants, with our own sum, agreed within 3% in two cells.", "at_300_k_w_per_m_k": 0.734, "its_standard_error_over_the_cells": 0.02, "by_cell_at_300_k_w_per_m_k": {"1": 0.781, "2": 0.804, "3": 0.702, "4": 0.693, "5": 0.675, "6": 0.749}, "thermal_diffusivity_at_300_k_mm2_per_s": 0.444, "by_temperature_w_per_m_k": {"100 K": 0.369, "150 K": 0.505, "200 K": 0.603, "250 K": 0.677, "300 K": 0.734, "400 K": 0.816, "500 K": 0.872, "600 K": 0.91}}, "minimum_thermal_conductivity": {"method": "Cahill and Pohl's formula, for comparison, with the speeds of sound from Voigt's averages of VASP's r²SCAN+rVV10 elastic constants. For those a learned potential proposed how the ions follow a strain.", "known_error": "For about 75 oxides and nitrides, the value at 300 K was a median 1.0 times the measured one, and 0.7 to 1.6 for eight in ten. Such cells' Young's moduli average about a fifth under the measured ones, so the speeds are probably a tenth low.", "longitudinal_and_transverse_speeds_km_per_s": [4.93, 2.91], "at_300_k_w_per_m_k": 0.93, "at_high_temperature_w_per_m_k": 1.0}, "thermodynamics": {"method": "Our harmonic sums over the same r²SCAN+rVV10 modes of our DFT code, at constant volume.", "known_error": "They weren't checked against measurements. They leave out anharmonicity, expansion, the glass transition and the configurational entropy.", "heat_capacity_j_per_g_k": {"100 K": 0.288, "150 K": 0.437, "200 K": 0.566, "250 K": 0.678, "300 K": 0.775, "400 K": 0.929, "500 K": 1.04, "600 K": 1.12}, "vibrational_entropy_at_300_k_j_per_k_and_mole_of_atoms": 14.0, "zero_point_energy_mev_per_atom": 114.0}, "vibrations": {"method": "Our sums over the same harmonic r²SCAN+rVV10 modes and Allen–Feldman diffusivities of our DFT code, with the cells pooled. A participation ratio is 1 where all atoms share a mode's energy equally.", "known_error": "They weren't checked against measurements. In four cells of various glasses, VASP's wavenumbers agreed within about 5 cm⁻¹ (root mean square). So small a cell describes the lowest band poorly, and overstates a localised mode's participation ratio.", "columns": ["per cent of the modes", "their mean diffusivity in mm²/s", "per cent of the conductivity at 300 K", "their mean participation ratio at Γ", "per cent of the infrared intensity at Γ, by the Born charges of every cell"], "by_wavenumber_per_cm": {"0 to 100": [7.7, 0.713, 21.9, 0.43, 0.0], "100 to 200": [10.6, 0.603, 24.7, 0.43, 0.1], "200 to 300": [9.5, 0.533, 18.1, 0.42, 0.4], "300 to 400": [10.7, 0.41, 14.0, 0.44, 2.4], "400 to 500": [10.4, 0.309, 9.0, 0.43, 6.1], "500 to 600": [6.3, 0.24, 3.6, 0.36, 3.9], "600 to 700": [7.3, 0.246, 3.4, 0.24, 3.7], "700 to 800": [5.6, 0.276, 2.4, 0.29, 3.6], "800 to 900": [4.6, 0.138, 0.8, 0.2, 4.1], "900 to 1000": [4.9, 0.104, 0.5, 0.17, 6.5], "1000 to 1100": [5.5, 0.138, 0.5, 0.14, 20.9], "1100 to 1200": [6.2, 0.231, 0.7, 0.18, 17.0], "1200 to 1300": [2.9, 0.149, 0.2, 0.12, 4.9], "1300 to 1400": [4.3, 0.218, 0.2, 0.12, 15.9], "1400 to 1500": [3.0, 0.293, 0.2, 0.1, 9.1], "1500 to 1600": [0.5, 0.196, 0.0, 0.06, 0.9], "2000 to 2100": [0.1, 0.013, 0.0, 0.02, 0.3]}}, "dielectric_response": {"method": "Perturbation theory in r²SCAN+rVV10 by our DFT code, on a shifted 2×2×2 mesh, with the ions' part from the harmonic modes at Γ. One soft mode can dominate that part in a cell, so these are medians over every cell.", "known_error": "These weren't themselves checked against measurements. In 356 oxide cells both constants were a median 2% above those of a method in VASP, whose static constant erred by about 25% against measured oxides. That one was 1.6 to 1.8 times too high for five of nine films with much La or Zr, and only 0.4 to 0.6 of the four highest measured constants, those of Nb₂O₅, SrTa₂O₆, LaLuO₃ and a bismuth borate.", "electronic_dielectric_constant": 2.15, "static_dielectric_constant": 3.73, "mean_born_charges_e": {"B": 2.26, "O": -1.55, "P": 3.49, "Si": 3.28}}, "notes_on_the_results": {"caution": ["In these cells, as last relaxed in r²SCAN+rVV10 by our DFT code, boron has only two neighbours within 2 Å at 2 of 81 sites. The learned potential's fast quench often leaves such atoms, which a real glass needn't have. In r²SCAN+rVV10, cells with them typically have a harmonic mode at 1,800 to 2,100 cm⁻¹, which cells without them lack."]}, "run_times": ["r²SCAN+rVV10 relaxation, perturbation theory with a field and Allen–Feldman sums in our DFT code, 6 runs (97 to 103 atoms): 371 to 449 s each on 16 vCPUs (AMD EPYC)."]}